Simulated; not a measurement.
{"formula": "W7Co6", "space_group": "R-3m", "property": "plasma frequency and Fermi velocity", "method": {"name": "r²SCAN", "program": "The DFT code and BoltzTraP2 26.3.1", "known_error": "In our tests on 28 metals, its plasma frequencies missed the measured ones by 13% in the median and were mostly too high, most of all in the magnets Fe and FeSn, at 1.7 and 2.6 times the measured."}, "notes": ["BoltzTraP2 interpolated the bands from 1008 irreducible k-points. The sums over the Fermi surface are at 300 K, without spin–orbit coupling. The plasma frequency is Drude's, unscreened. All electrons are taken to have one mean free path λ, which isn't calculated. Correlations that make electrons heavier are left out.", "The remaining notes are on the crystal's structure and ground state.", "r²SCAN puts the magnetic metals Cr, Fe and Co too low in energy beside many of their compounds, so one that has been made can seem unstable, most of all where that element is among its competing phases."], "structure": {"cell": {"a": 4.769, "c": 25.74}, "sites": [["W", "3a", 0, 0, 0], ["W", "6c", 0, 0, 0.1646], ["W", "6c", 0, 0, 0.347], ["W", "6c", 0, 0, 0.4506], ["Co", "18h", 0.1633, 0.8367, 0.7452]], "relaxed_in": "r²SCAN", "starting_structure": "a calculated one from the Open Quantum Materials Database"}, "values": {"plasma_frequency_eV": 2.45, "rms_fermi_velocity_1e5_m_per_s": 1.83, "resistivity_times_mean_free_path_1e-16_ohm_m2": 16.7, "lowest_plasma_frequency_eV": 1.98, "highest_plasma_frequency_eV": 2.66, "resistivity_times_mean_free_path_along_best_axis_1e-16_ohm_m2": 14.2, "resistivity_times_mean_free_path_along_worst_axis_1e-16_ohm_m2": 25.9}, "ground_state": {"method": "r²SCAN", "program": "dft", "energy_above_hull_meV_per_atom": 91, "magnetic_order": "none"}, "notes_on_the_results": {"notes": ["The plasma frequency is 2.66 eV in the ab plane and 1.98 along c, with a root mean square of 2.45. On their own k-mesh, these sums have 0.89 states per eV and atom at the Fermi level.", "The resistivity times λ is 14.2 × 10⁻¹⁶ Ω m² in the ab plane and 25.9 along c, with a harmonic mean of 16.7."]}, "run_times": {"this_property": ["r²SCAN single point with band energies (13 atoms, 256 k-points, bands at 58 k-points): 30 s on 4 vCPUs (AMD EPYC).", "r²SCAN single point with band energies, 7 runs (13 atoms, 256 k-points): from 13 s (bands at 144 k-points) to 26 s (bands at 320 k-points) on 16 vCPUs (AMD EPYC), summing to 2.2 min.", "BoltzTraP2, band interpolation and Boltzmann transport, 4 runs (13 atoms, 8 bands): from 4 s (58 irreducible k-points) to 12 s (1,008 irreducible k-points) on 4 vCPUs (AMD EPYC), summing to 24 s.", "Together these used 39 vCPU-minutes."]}}